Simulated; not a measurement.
{"subject": "A step of wet etching: the Si–N bond of Si(OSiH₃)₃–NHSiH₃, attacked in water by water, helped by NH₃, with 3 further water molecules", "context": "The cluster is a free molecule that stands for one site of silicon oxynitride, with no lattice to hold it. The etchant is met in ammonia and the SC-1 clean. Clusters and etchants are crossed systematically, so this needn't be a workable etch, and one step's rate isn't a film's etch rate.", "cluster_smiles": "[SiH3]O[Si:1](O[SiH3])(O[SiH3])[NH:2][SiH3]", "etchant_smiles": "[OH2:3].N", "numbered_atoms": "1 is the centre, 2 leaves it, and 3 or an atom like it attacks. Protons on N, O, S and halogens are free to move, so the names are of the starting forms.", "total_charge": 0, "method": {"search": "A learned potential (OrbMol-v2), with a correction for the solvent that we fitted to DFT, searched at random for the complexes, intermediates and saddles, with protons passing directly or by way of the other molecules. It kept only paths on which the named etchant breaks the named bond, though a water may bind the centre too, and which leave the cluster's other bonds whole. So an attack by another of the molecules, on another bond or on a capping group may be faster. Most of that search ran on a quicker network that we taught to copy the potential, which then refined the lowest. All structures are closed shells, so no path by way of radicals, or of the solid's own electrons and holes, was searched.", "structures_and_vibrations": "B3LYP-D4 in PySCF, in a C-PCM continuum of water with SMD's radii (but at least 2 Å for metals), then converged the lowest candidates, followed each saddle downhill to both its ends by relaxations in short steps, and gave the vibrations, by differences of its forces. Its basis is def2-SVP on H to F, and def2-TZVP on heavier atoms without the main groups' f functions, with diffuse functions on N, chalcogens and halogens. Every structure, vibration and energy here is from DFT or beyond. ", "energies": "Final energies are single points by PySCF, in the def2-TZVPD basis with density fitting, in SMD's continuum of water at 25 °C, with SMD18's radii for Br and I and at least 2 Å for each metal. Elements past Kr have def2's scalar-relativistic core potentials, and there is no other relativity, no spin–orbit coupling and no counterpoise correction. The second continuum is C-PCM, with 1.2 times the van der Waals radii (1.32 Å for H, and at least 2.4 Å for metals) and no surface tensions. The values in a vacuum are on the same structures. There most ions with two or more negative charges don't bind their last electrons, which only the basis holds in. CCSD(T) is a composite estimate of its basis limit in a vacuum, with ωB97M-V's solvation energy added: Hartree–Fock in quadruple zeta, MP2's correlation extrapolated from triple and quadruple zeta (both by PySCF), and Psi4's DLPNO-CCSD(T) less its local MP2 in triple zeta, with its normal cut-offs, but for a tight one on pairs and looser ones on triples. The bases are jun-cc-pV(n+d)Z for H, B to F and Al to Cl, cc-pwCVnZ for the d block, and aug-cc-pwCVnZ less its highest diffuse shell for the heavier p block, with core potentials from Cu on. The d block's outer cores and the heavier p block's d shells are correlated, and other cores are frozen. On 14 small reactions of ours, the local approximation was 0.014 eV (0.6% of their mean size) from canonical CCSD(T) on average, and at most 0.04 eV (3%), and bound every complex a little too weakly.", "charges_and_bond_orders": "Charges, Wiberg's bond orders (both in intrinsic atomic orbitals) and frontier levels are ωB97M-V's in SMD. Atoms are numbered by their lines in that point's own structure, and angles are in degrees.", "free_energies": "A free energy adds to each method's energy the zero-point and thermal terms of a rigid rotor and harmonic oscillator, with Grimme's free-rotor entropy for soft modes, at 1 mol/L. Each state is the lowest arrangement that was found for it, with no symmetry number or entropy of conformers, so values are for one bond. Changes of conformer and of hydrogen bonds, the moves of protons away from an intermediate's centre or within the reactants' and products' complexes, and a metal's uptake of water are all taken to be fast.", "barriers_and_rates": "The barrier is the largest rise in free energy along the path, from the separate reactants, their complex, or any intermediate that is reached before that rise's top. B3LYP-D4, with estimated thermal terms, judges which minima off the path are so reached. But where such a minimum seemed deep enough to raise the barrier, and its way in lay within about 30 kJ/mol of that top, ωB97M-V at 25 °C settles it for all methods. Every method's barrier is along the path that is lowest by ωB97M-V, which needn't be its own lowest. Rates are Eyring's, with no tunnelling or recrossing. The continuum is that of pure water at 25 °C at every temperature, which is a rough stand-in for a hot or concentrated bath, and its own entropy is counted in the energy. Bringing molecules together costs a gas's entropy here, so a barrier from the separate reactants probably grows too fast with temperature, by roughly 15 kJ/mol in 100 K, and these rates give no reliable activation energy."}, "known_errors": "These calculations missed their check against measurements, in every method. On 31 measured rates of molecules in water, ωB97M-V's barriers are 13 kJ/mol (17%) off on average, which is over a hundredfold in rate. It orders 49 of 53 clearly different pairs of molecules' rates rightly, but its differences are about as far off as the measured ones are large. Against 19 etch rates of Si, Ge and their compounds, each taken as one site's barrier, it's 27 kJ/mol (30%) off, and orders only 16 of 21 clear pairs rightly, so it doesn't predict selectivities. Its 22 activation energies are 30 kJ/mol (51%) too low on average. No molecule tested an oxidation, fluoride's attack on Si, or any bond of Si or Ge but Si–O, and nothing tested HfO₂, ZrO₂, a low-k film or any III–V compound but AlN. For Si–N bonds, ωB97M-V's barriers are 38 kJ/mol (40%) too low on average against six etch rates of silicon nitride, and they wrongly make it faster than silica in dilute HF. Water's own path also runs in such a bath, so a barrier above water's doesn't mean that this etchant slows the step. In our own tests, three new searches in place of the one, with an earlier and less thorough way of following them up, moved 102 barriers by 4 kJ/mol (6%) on average, 13 of them by over 10, and by at most 26. Converging and vibrating the structures again in a triple-zeta basis on every atom moved 21 smaller cases' barriers by 1.2 kJ/mol (1.4%) on average, and by at most 4. The forces leave out the grid's response. Adding it, on a finer grid, moved 34 structures' free energies by 0.3 kJ/mol on average (0.4% of a typical barrier), and by at most 3.", "separate_reactants": {"about": "The zero of every level is the cluster alone at 1 mol/L, and the etchant together with its waters at 1 mol/L, each in the continuum.", "cluster": {"centre": "Si3", "centre's_charge": 1.9, "centre's_neighbours": [{"atoms": "Si3–N2", "group": "NH(Si), which leaves", "length_ang": 1.697, "bond_order": 0.79, "charge": -1.2, "hydrogen_bonds_accepted": 0}, {"atoms": "Si3–O4", "group": "O(Si)", "length_ang": 1.627, "bond_order": 0.72, "charge": -1.01, "hydrogen_bonds_accepted": 0, "angle_from_the_leaving_atom": 106}, {"atoms": "Si3–O6", "group": "O(Si)", "length_ang": 1.635, "bond_order": 0.71, "charge": -1.01, "hydrogen_bonds_accepted": 0, "angle_from_the_leaving_atom": 114}, {"atoms": "Si3–O8", "group": "O(Si)", "length_ang": 1.626, "bond_order": 0.73, "charge": -1.01, "hydrogen_bonds_accepted": 0, "angle_from_the_leaving_atom": 112}], "highest_filled_eV": -9.997, "lowest_empty_eV": 0.778}, "etchant_with_its_waters": {"molecules": "NH₃ + 4 H₂O", "highest_filled_eV": -10.638, "imaginary_modes_counted_as_real_per_cm": ["34i"]}}, "mechanism": "associative: the centre takes a new group, and the bond breaks afterwards", "lowest_path_found": [{"point": "the reactants' complex", "molecules": "Si₅H₁₃NO₃ + NH₃ + 4 H₂O", "free_energy_at_25_C_kJ_per_mol": {"ωB97M-V": 32.8, "PBE0-D3(BJ)": 28.5, "r²SCAN-D4": 30.0, "LC-ωPBE-D3(BJ)": 32.5, "ωB97M-V in C-PCM": 34.6}, "energy_without_thermal_terms_by_ωB97M-V_kJ_per_mol": -33.3, "centre": "Si3", "centre's_charge": 1.88, "centre's_neighbours": [{"atoms": "Si3–N8", "group": "NH(Si), which leaves", "length_ang": 1.688, "bond_order": 0.81, "charge": -1.21, "hydrogen_bonds_accepted": 0}, {"atoms": "Si3–O2", "group": "O(Si)", "length_ang": 1.641, "bond_order": 0.7, "charge": -1.0, "hydrogen_bonds_accepted": 1, "angle_from_the_leaving_atom": 112}, {"atoms": "Si3–O4", "group": "O(Si)", "length_ang": 1.63, "bond_order": 0.72, "charge": -1.0, "hydrogen_bonds_accepted": 1, "angle_from_the_leaving_atom": 112}, {"atoms": "Si3–O6", "group": "O(Si)", "length_ang": 1.625, "bond_order": 0.72, "charge": -1.01, "hydrogen_bonds_accepted": 0, "angle_from_the_leaving_atom": 107}]}, {"point": "saddle 1", "what": "Between the two ends of its descents, Si3–O10 forms.", "unstable_mode_per_cm": "96i", "that_mode_mostly_changes": ["Si3–O10"], "free_energy_at_25_C_kJ_per_mol": {"ωB97M-V": 52.5, "PBE0-D3(BJ)": 56.3, "r²SCAN-D4": 49.9, "LC-ωPBE-D3(BJ)": 54.3, "ωB97M-V in C-PCM": 57.7}, "energy_without_thermal_terms_by_ωB97M-V_kJ_per_mol": -22.2, "centre": "Si3", "centre's_charge": 1.83, "centre's_neighbours": [{"atoms": "Si3–N8", "group": "NH(Si), which leaves", "length_ang": 1.709, "bond_order": 0.79, "charge": -1.17, "hydrogen_bonds_accepted": 0}, {"atoms": "Si3–O2", "group": "O(Si)", "length_ang": 1.644, "bond_order": 0.69, "charge": -1.0, "hydrogen_bonds_accepted": 0, "angle_from_the_leaving_atom": 121}, {"atoms": "Si3–O4", "group": "O(Si)", "length_ang": 1.694, "bond_order": 0.6, "charge": -1.02, "hydrogen_bonds_accepted": 0, "angle_from_the_leaving_atom": 96}, {"atoms": "Si3–O6", "group": "O(Si)", "length_ang": 1.65, "bond_order": 0.7, "charge": -1.01, "hydrogen_bonds_accepted": 0, "angle_from_the_leaving_atom": 121}, {"atoms": "Si3–O10", "group": "OH₂", "length_ang": 2.264, "bond_order": 0.22, "charge": -0.72, "hydrogen_bonds_accepted": 1, "angle_from_the_leaving_atom": 82}]}, {"point": "intermediate 1", "what": "an adduct", "molecules": "Si₅H₁₅NO₄ + NH₃ + 3 H₂O", "free_energy_at_25_C_kJ_per_mol": {"ωB97M-V": 50.4, "PBE0-D3(BJ)": 51.5, "r²SCAN-D4": 45.3, "LC-ωPBE-D3(BJ)": 49.4, "ωB97M-V in C-PCM": 53.0}, "energy_without_thermal_terms_by_ωB97M-V_kJ_per_mol": -27.7, "centre": "Si3", "centre's_charge": 1.81, "centre's_neighbours": [{"atoms": "Si3–N8", "group": "NH(Si), which leaves", "length_ang": 1.724, "bond_order": 0.78, "charge": -1.17, "hydrogen_bonds_accepted": 0}, {"atoms": "Si3–O2", "group": "O(Si)", "length_ang": 1.742, "bond_order": 0.54, "charge": -1.01, "hydrogen_bonds_accepted": 0, "angle_from_the_leaving_atom": 91}, {"atoms": "Si3–O4", "group": "O(Si)", "length_ang": 1.666, "bond_order": 0.66, "charge": -1.01, "hydrogen_bonds_accepted": 0, "angle_from_the_leaving_atom": 122}, {"atoms": "Si3–O6", "group": "O(Si)", "length_ang": 1.686, "bond_order": 0.64, "charge": -1.0, "hydrogen_bonds_accepted": 1, "angle_from_the_leaving_atom": 121}, {"atoms": "Si3–O10", "group": "OH₂", "length_ang": 1.911, "bond_order": 0.4, "charge": -0.73, "hydrogen_bonds_accepted": 0, "angle_from_the_leaving_atom": 90}]}, {"point": "saddle 2", "what": "Between the two ends of its descents, H36 moves from O13 to N11.", "unstable_mode_per_cm": "431i", "that_mode_mostly_changes": ["N11–H36", "O13–H36"], "free_energy_at_25_C_kJ_per_mol": {"ωB97M-V": 48.9, "PBE0-D3(BJ)": 49.9, "r²SCAN-D4": 41.1, "LC-ωPBE-D3(BJ)": 45.7, "ωB97M-V in C-PCM": 55.6}, "energy_without_thermal_terms_by_ωB97M-V_kJ_per_mol": -27.6, "note": "By ωB97M-V, with the thermal terms, it lies under a neighbouring minimum, and so is no barrier from that side.", "centre": "Si3", "centre's_charge": 1.8, "centre's_neighbours": [{"atoms": "Si3–N8", "group": "NH(Si), which leaves", "length_ang": 1.724, "bond_order": 0.78, "charge": -1.17, "hydrogen_bonds_accepted": 0}, {"atoms": "Si3–O2", "group": "O(Si)", "length_ang": 1.693, "bond_order": 0.62, "charge": -1.0, "hydrogen_bonds_accepted": 1, "angle_from_the_leaving_atom": 123}, {"atoms": "Si3–O4", "group": "O(Si)", "length_ang": 1.687, "bond_order": 0.66, "charge": -0.99, "hydrogen_bonds_accepted": 1, "angle_from_the_leaving_atom": 123}, {"atoms": "Si3–O6", "group": "O(Si)", "length_ang": 1.757, "bond_order": 0.53, "charge": -1.01, "hydrogen_bonds_accepted": 0, "angle_from_the_leaving_atom": 91}, {"atoms": "Si3–O13", "group": "OH₂", "length_ang": 1.858, "bond_order": 0.45, "charge": -0.76, "hydrogen_bonds_accepted": 0, "angle_from_the_leaving_atom": 88}], "other_changing_bonds": [{"atoms": "N11–H36", "length_ang": 1.378, "bond_order": 0.36}, {"atoms": "O13–H36", "length_ang": 1.141, "bond_order": 0.49}]}, {"point": "intermediate 2", "what": "an adduct", "molecules": "Si₅H₁₄NO₄⁻ + NH₄⁺ + 3 H₂O", "free_energy_at_25_C_kJ_per_mol": {"ωB97M-V": 30.8, "PBE0-D3(BJ)": 31.8, "r²SCAN-D4": 24.9, "LC-ωPBE-D3(BJ)": 29.1, "ωB97M-V in C-PCM": 36.1}, "energy_without_thermal_terms_by_ωB97M-V_kJ_per_mol": -59.7, "centre": "Si3", "centre's_charge": 1.8, "centre's_neighbours": [{"atoms": "Si3–N8", "group": "NH(Si), which leaves", "length_ang": 1.736, "bond_order": 0.74, "charge": -1.18, "hydrogen_bonds_accepted": 0}, {"atoms": "Si3–O2", "group": "O(Si)", "length_ang": 1.798, "bond_order": 0.51, "charge": -1.0, "hydrogen_bonds_accepted": 1, "angle_from_the_leaving_atom": 91}, {"atoms": "Si3–O4", "group": "O(Si)", "length_ang": 1.78, "bond_order": 0.51, "charge": -1.02, "hydrogen_bonds_accepted": 0, "angle_from_the_leaving_atom": 88}, {"atoms": "Si3–O6", "group": "O(Si)", "length_ang": 1.691, "bond_order": 0.63, "charge": -1.0, "hydrogen_bonds_accepted": 0, "angle_from_the_leaving_atom": 122}, {"atoms": "Si3–O14", "group": "OH", "length_ang": 1.696, "bond_order": 0.66, "charge": -0.89, "hydrogen_bonds_accepted": 1, "angle_from_the_leaving_atom": 121}]}, {"point": "saddle 3", "what": "Between the two ends of its descents, H24 moves from N11 to N8.", "unstable_mode_per_cm": "736i", "that_mode_mostly_changes": ["N11–H24", "N8–H24"], "free_energy_at_25_C_kJ_per_mol": {"ωB97M-V": 61.1, "PBE0-D3(BJ)": 54.8, "r²SCAN-D4": 49.2, "LC-ωPBE-D3(BJ)": 54.9, "ωB97M-V in C-PCM": 67.3}, "energy_without_thermal_terms_by_ωB97M-V_kJ_per_mol": -15.9, "centre": "Si3", "centre's_charge": 1.83, "centre's_neighbours": [{"atoms": "Si3–N8", "group": "NH₂(Si), which leaves", "length_ang": 1.831, "bond_order": 0.57, "charge": -1.02, "hydrogen_bonds_accepted": 0}, {"atoms": "Si3–O2", "group": "O(Si)", "length_ang": 1.745, "bond_order": 0.54, "charge": -1.02, "hydrogen_bonds_accepted": 0, "angle_from_the_leaving_atom": 87}, {"atoms": "Si3–O4", "group": "O(Si)", "length_ang": 1.774, "bond_order": 0.53, "charge": -1.01, "hydrogen_bonds_accepted": 1, "angle_from_the_leaving_atom": 89}, {"atoms": "Si3–O6", "group": "O(Si)", "length_ang": 1.671, "bond_order": 0.67, "charge": -1.0, "hydrogen_bonds_accepted": 0, "angle_from_the_leaving_atom": 118}, {"atoms": "Si3–O14", "group": "OH", "length_ang": 1.684, "bond_order": 0.7, "charge": -0.87, "hydrogen_bonds_accepted": 1, "angle_from_the_leaving_atom": 120}], "other_changing_bonds": [{"atoms": "N8–H24", "length_ang": 1.212, "bond_order": 0.52}, {"atoms": "N11–H24", "length_ang": 1.421, "bond_order": 0.34}]}, {"point": "intermediate 3", "what": "an adduct", "molecules": "Si₅H₁₅NO₄ + NH₃ + 3 H₂O", "free_energy_at_25_C_kJ_per_mol": {"ωB97M-V": 26.2, "PBE0-D3(BJ)": 28.9, "r²SCAN-D4": 23.0, "LC-ωPBE-D3(BJ)": 26.5, "ωB97M-V in C-PCM": 26.4}, "energy_without_thermal_terms_by_ωB97M-V_kJ_per_mol": -52.0, "centre": "Si3", "centre's_charge": 1.83, "centre's_neighbours": [{"atoms": "Si3–N8", "group": "NH₂(Si), which leaves", "length_ang": 2.04, "bond_order": 0.39, "charge": -0.94, "hydrogen_bonds_accepted": 0}, {"atoms": "Si3–O2", "group": "O(Si)", "length_ang": 1.667, "bond_order": 0.66, "charge": -1.02, "hydrogen_bonds_accepted": 0, "angle_from_the_leaving_atom": 85}, {"atoms": "Si3–O4", "group": "O(Si)", "length_ang": 1.669, "bond_order": 0.66, "charge": -1.01, "hydrogen_bonds_accepted": 0, "angle_from_the_leaving_atom": 85}, {"atoms": "Si3–O6", "group": "O(Si)", "length_ang": 1.731, "bond_order": 0.57, "charge": -1.01, "hydrogen_bonds_accepted": 0, "angle_from_the_leaving_atom": 177}, {"atoms": "Si3–O10", "group": "OH", "length_ang": 1.655, "bond_order": 0.74, "charge": -0.9, "hydrogen_bonds_accepted": 0, "angle_from_the_leaving_atom": 90}]}, {"point": "saddle 4", "what": "Between the two ends of its descents, Si3–N8 breaks.", "unstable_mode_per_cm": "123i", "that_mode_mostly_changes": ["Si3–N8"], "free_energy_at_25_C_kJ_per_mol": {"ωB97M-V": 29.9, "PBE0-D3(BJ)": 34.7, "r²SCAN-D4": 26.7, "LC-ωPBE-D3(BJ)": 33.8, "ωB97M-V in C-PCM": 33.5}, "energy_without_thermal_terms_by_ωB97M-V_kJ_per_mol": -45.1, "centre": "Si3", "centre's_charge": 1.87, "centre's_neighbours": [{"atoms": "Si3–N8", "group": "NH₂(Si), which leaves", "length_ang": 2.476, "bond_order": 0.19, "charge": -0.97, "hydrogen_bonds_accepted": 0}, {"atoms": "Si3–O2", "group": "O(Si)", "length_ang": 1.676, "bond_order": 0.63, "charge": -1.02, "hydrogen_bonds_accepted": 0, "angle_from_the_leaving_atom": 176}, {"atoms": "Si3–O4", "group": "O(Si)", "length_ang": 1.639, "bond_order": 0.7, "charge": -1.01, "hydrogen_bonds_accepted": 0, "angle_from_the_leaving_atom": 78}, {"atoms": "Si3–O6", "group": "O(Si)", "length_ang": 1.654, "bond_order": 0.67, "charge": -1.0, "hydrogen_bonds_accepted": 1, "angle_from_the_leaving_atom": 79}, {"atoms": "Si3–O10", "group": "OH", "length_ang": 1.624, "bond_order": 0.8, "charge": -0.9, "hydrogen_bonds_accepted": 0, "angle_from_the_leaving_atom": 85}]}, {"point": "the products' complex", "molecules": "Si₄H₉O₄⁻ + SiH₅N + NH₄⁺ + 3 H₂O", "free_energy_at_25_C_kJ_per_mol": {"ωB97M-V": -2.7, "PBE0-D3(BJ)": -8.4, "r²SCAN-D4": -14.3, "LC-ωPBE-D3(BJ)": -3.5, "ωB97M-V in C-PCM": 6.3}, "energy_without_thermal_terms_by_ωB97M-V_kJ_per_mol": -83.2, "centre": "Si3", "centre's_charge": 1.87, "centre's_neighbours": [{"atoms": "Si3–N8", "group": "NH₂(Si), which leaves", "length_ang": 4.496, "bond_order": 0, "charge": -1.01, "hydrogen_bonds_accepted": 1}, {"atoms": "Si3–O2", "group": "O(Si)", "length_ang": 1.666, "bond_order": 0.64, "charge": -1.01, "hydrogen_bonds_accepted": 1}, {"atoms": "Si3–O4", "group": "O(Si)", "length_ang": 1.639, "bond_order": 0.69, "charge": -1.01, "hydrogen_bonds_accepted": 0}, {"atoms": "Si3–O6", "group": "O(Si)", "length_ang": 1.646, "bond_order": 0.68, "charge": -1.02, "hydrogen_bonds_accepted": 0}, {"atoms": "Si3–O10", "group": "O", "length_ang": 1.575, "bond_order": 0.99, "charge": -1.06, "hydrogen_bonds_accepted": 2}]}], "barrier": {"at_25_C_kJ_per_mol": {"ωB97M-V": 61.1, "PBE0-D3(BJ)": 56.3, "r²SCAN-D4": 49.9, "LC-ωPBE-D3(BJ)": 54.9, "ωB97M-V in C-PCM": 67.3}, "range_over_the_methods_kJ_per_mol": 17.4, "that_range_as_percent_of_ωB97M-V's_barrier": 28, "by_ωB97M-V_it_runs": "from the separate reactants to saddle 3", "its_parts_by_ωB97M-V_kJ_per_mol": {"energy_in_a_vacuum": -29.3, "the_continuum": 13.4, "zero_point_energy": 10.1, "thermal_enthalpy": -6.9, "minus_T_times_entropy": 73.8}, "the_same_rise_by_the_structures'_B3LYP-D4_kJ_per_mol": 68.8}, "rates": [{"celsius": 25, "barrier_by_ωB97M-V_kJ_per_mol": 61.1, "log10_of_the_rate_per_second_with_1_mol_per_L_of_etchant": {"ωB97M-V": 2.1, "PBE0-D3(BJ)": 2.9, "r²SCAN-D4": 4.1, "LC-ωPBE-D3(BJ)": 3.2, "ωB97M-V in C-PCM": 1.0}, "log10_of_the_dilute_rate_constant_from_the_separate_reactants_by_ωB97M-V_L_per_mol_s": 2.1}, {"celsius": 80, "barrier_by_ωB97M-V_kJ_per_mol": 74.0, "log10_of_the_rate_per_second_with_1_mol_per_L_of_etchant": {"ωB97M-V": 1.9, "PBE0-D3(BJ)": 2.8, "r²SCAN-D4": 3.7, "LC-ωPBE-D3(BJ)": 2.8, "ωB97M-V in C-PCM": 1.0}}], "net_reaction": {"about": "That bond's reaction with the neutral reagent, between separate molecules in the continuum with no explicit water, each at 1 mol/L but for water, which is pure. Against eight measured equilibria, ωB97M-V's net reactions are 28 kJ/mol (109%) too favourable for the four in which HF replaces a borate's OH, and 6 (47%) off on average for the rest.", "smiles": "O + [SiH3]N[Si](O[SiH3])(O[SiH3])O[SiH3] >> N[SiH3] + O[Si](O[SiH3])(O[SiH3])O[SiH3]", "free_energy_at_25_C_kJ_per_mol": {"ωB97M-V": -34.3, "PBE0-D3(BJ)": -31.2, "r²SCAN-D4": -37.1, "LC-ωPBE-D3(BJ)": -28.9, "CCSD(T)": -34.4, "ωB97M-V in C-PCM": -38.7}, "energy_without_thermal_terms_by_ωB97M-V_kJ_per_mol": -17.4}, "other_saddles_or_held_points": {"about": "These are the structures' own B3LYP-D4 energies, with no thermal terms, above the reactants' complex. None is on the paths above.", "list": [{"between": ["the reactants' complex", "intermediate 2"], "is_a_saddle": true, "energy_kJ_per_mol": 27.3, "changing_bonds_ang": ["Si–O 2.20", "O–H 1.04", "N–H 1.61"]}, {"between": ["the products' complex", "intermediate 2"], "is_a_saddle": true, "energy_kJ_per_mol": 50.5, "changing_bonds_ang": ["Si–N 1.93", "N–H 1.28", "O–H 1.23"]}]}, "starts_in_the_search": 9842, "series": ["Si–NHSiH₃, with NH₂ or OSiH₃ on the centre, in which what changes is the number of OSiH₃ groups on the centre", "Si(OSiH₃)₃–NHSiH₃ with each etchant"], "structures_ang": {"the separate cluster": ["Si -1.515 -2.627 -0.269", "N -1.395 -1.097 0.542", "Si -0.470 0.241 0.056", "O 0.039 -0.096 -1.452", "Si 1.338 -0.160 -2.464", "O 0.831 0.514 1.007", "Si 1.923 -0.288 1.950", "O -1.337 1.615 0.076", "Si -1.200 3.212 0.478", "H -2.203 -3.566 0.648", "H -2.288 -2.540 -1.535", "H -0.168 -3.153 -0.604", "H -1.940 -1.002 1.400", "H 2.587 -0.250 -1.671", "H 1.365 1.059 -3.306", "H 1.194 -1.359 -3.321", "H 3.128 0.563 2.068", "H 1.342 -0.527 3.292", "H 2.277 -1.586 1.326", "H -1.020 3.349 1.943", "H -0.039 3.812 -0.222", "H -2.448 3.885 0.057"], "the reactants' complex": ["Si 2.864 0.151 -2.482", "O 1.509 0.081 -1.529", "Si 1.081 0.468 0.007", "O -0.357 1.225 -0.106", "Si -1.260 2.226 -1.059", "O 2.193 1.477 0.629", "Si 2.550 2.972 1.222", "N 1.010 -0.885 1.015", "Si 1.735 -1.070 2.575", "O -3.254 -0.977 -2.067", "N -2.196 0.146 2.249", "O -0.741 -3.022 -0.085", "O -0.630 -1.689 -2.494", "O -3.073 -1.864 0.585", "H 3.260 1.564 -2.682", "H 2.516 -0.473 -3.776", "H 3.973 -0.591 -1.835", "H -2.637 2.229 -0.520", "H -0.695 3.596 -1.016", "H -1.259 1.734 -2.456", "H 3.374 3.700 0.229", "H 3.311 2.804 2.481", "H 1.298 3.720 1.481", "H 0.460 -1.688 0.681", "H 1.442 0.099 3.444", "H 1.170 -2.295 3.191", "H 3.214 -1.210 2.510", "H -3.471 -0.080 -2.361", "H -2.303 -1.113 -2.300", "H -1.739 -0.205 3.093", "H -1.486 0.648 1.711", "H -2.888 0.833 2.553", "H -1.630 -2.683 0.218", "H -0.773 -3.986 0.004", "H -0.609 -2.256 -1.686", "H 0.060 -1.021 -2.332", "H -3.228 -1.446 -0.291", "H -2.790 -1.117 1.198"], "saddle 1": ["Si -1.530 2.259 1.319", "O -0.230 1.793 0.438", "Si 0.702 0.501 0.032", "O 2.208 1.080 0.551", "Si 2.737 2.442 1.290", "O 1.014 0.422 -1.586", "Si 2.367 0.695 -2.485", "N 0.701 -0.912 0.993", "Si 1.980 -1.387 2.056", "O -1.285 -0.335 -0.658", "N -2.255 1.404 -2.461", "O -1.437 -3.812 0.735", "O -0.744 -2.803 -1.722", "O -2.847 -1.510 1.264", "H -1.250 3.603 1.877", "H -1.774 1.305 2.430", "H -2.740 2.331 0.466", "H 2.565 3.630 0.415", "H 2.010 2.685 2.563", "H 4.179 2.268 1.586", "H 2.003 0.440 -3.899", "H 3.465 -0.222 -2.092", "H 2.830 2.098 -2.350", "H -0.093 -1.546 0.947", "H 2.245 -0.397 3.131", "H 1.547 -2.656 2.698", "H 3.265 -1.640 1.356", "H -1.677 0.306 -1.349", "H -1.104 -1.179 -1.142", "H -1.779 2.302 -2.343", "H -2.090 1.110 -3.427", "H -3.257 1.589 -2.377", "H -1.999 -3.046 1.012", "H -2.031 -4.578 0.733", "H 0.216 -2.885 -1.832", "H -0.946 -3.267 -0.872", "H -2.616 -1.105 2.113", "H -2.348 -0.986 0.589"], "intermediate 1": ["Si 2.298 2.253 1.928", "O 1.998 0.944 1.000", "Si 0.598 0.439 0.094", "O -0.239 1.844 0.410", "Si -1.733 2.416 0.752", "O 0.288 -0.855 1.131", "Si 1.306 -1.527 2.251", "N 1.551 0.240 -1.329", "Si 3.245 0.564 -1.438", "O -0.944 -0.158 -0.865", "N -1.483 1.283 -2.978", "O -2.742 -3.687 0.121", "O -0.839 -2.724 -1.565", "O -2.303 -1.594 1.809", "H 3.654 2.092 2.514", "H 1.324 2.385 3.043", "H 2.281 3.517 1.146", "H -2.511 2.665 -0.487", "H -2.489 1.464 1.605", "H -1.575 3.697 1.480", "H 2.606 -1.903 1.650", "H 0.623 -2.756 2.724", "H 1.526 -0.638 3.416", "H 1.108 -0.107 -2.177", "H 4.091 -0.304 -0.580", "H 3.628 0.289 -2.852", "H 3.611 1.976 -1.155", "H -1.176 0.405 -1.720", "H -0.916 -1.119 -1.142", "H -2.485 1.448 -3.108", "H -1.040 2.202 -2.900", "H -1.137 0.859 -3.842", "H -2.506 -4.497 0.597", "H -2.639 -2.957 0.784", "H -1.110 -2.875 -2.483", "H -1.533 -3.165 -1.010", "H -1.428 -1.264 1.502", "H -2.910 -0.850 1.675"], "saddle 2": ["Si 0.764 2.894 -0.759", "O 0.413 1.290 -0.904", "Si -0.517 0.199 -0.005", "O -0.005 -1.404 -0.124", "Si -0.620 -2.593 -1.100", "O -1.654 -0.022 -1.326", "Si -1.774 0.667 -2.801", "N -1.798 0.687 1.041", "Si -3.469 0.747 0.609", "O 2.649 0.000 -2.015", "N 0.252 -0.955 3.460", "O 3.291 0.125 0.660", "O 0.664 0.446 1.408", "O 2.265 -2.457 1.215", "H -0.403 3.628 -0.214", "H 1.929 3.103 0.136", "H 1.094 3.405 -2.109", "H -0.407 -2.315 -2.540", "H -2.054 -2.853 -0.837", "H 0.145 -3.816 -0.751", "H -3.015 0.161 -3.442", "H -0.625 0.324 -3.679", "H -1.865 2.150 -2.724", "H -1.572 0.973 1.991", "H -3.785 1.707 -0.480", "H -4.194 1.215 1.824", "H -4.046 -0.569 0.235", "H 2.476 -0.912 -2.296", "H 1.767 0.370 -1.797", "H 1.127 -1.242 3.907", "H -0.257 -1.807 3.213", "H -0.303 -0.458 4.161", "H 3.932 0.824 0.854", "H 3.205 0.093 -0.325", "H 1.621 0.370 1.168", "H 0.490 -0.189 2.340", "H 2.844 -1.672 1.187", "H 1.436 -2.117 0.818"], "intermediate 2": ["Si 2.950 -0.912 -1.402", "O 1.770 -0.302 -0.447", "Si 0.006 -0.640 -0.533", "O -1.735 -1.003 -0.613", "Si -3.062 -0.331 -1.259", "O 0.322 -1.730 -1.786", "Si -0.548 -2.958 -2.434", "N -0.017 -1.130 1.133", "Si -1.413 -1.613 2.014", "O 2.471 1.590 1.263", "N -1.485 2.235 1.236", "O 0.532 1.878 3.148", "O 1.648 2.980 -1.000", "O -0.320 0.967 -0.962", "H 2.782 -0.575 -2.840", "H 4.225 -0.285 -0.950", "H 3.117 -2.383 -1.274", "H -4.166 -1.328 -1.229", "H -2.869 0.093 -2.672", "H -3.520 0.864 -0.495", "H 0.356 -3.683 -3.362", "H -1.719 -2.483 -3.214", "H -1.019 -3.913 -1.399", "H -2.361 1.773 1.500", "H -2.057 -2.867 1.543", "H -0.954 -1.873 3.412", "H -2.473 -0.573 2.113", "H 2.327 2.913 -1.688", "H 3.394 1.476 1.533", "H -1.108 1.801 0.357", "H -0.778 2.114 2.004", "H -1.666 3.232 1.083", "H 0.865 -1.111 1.639", "H 0.422 1.040 3.623", "H 1.288 1.725 2.527", "H 2.084 2.645 -0.184", "H 0.457 1.559 -1.060", "H 2.254 0.806 0.678"], "saddle 3": ["Si -3.021 -1.063 -0.251", "O -1.509 -1.013 -0.849", "Si 0.152 -0.822 -0.349", "O 1.836 -0.509 0.113", "Si 3.177 -1.399 -0.204", "O 0.614 -2.224 -1.133", "Si -0.235 -3.455 -1.821", "N 0.160 0.745 -1.296", "Si -0.778 0.793 -2.818", "O 0.721 2.240 3.610", "N -0.912 2.606 0.227", "O -1.680 1.083 2.816", "O 2.232 1.887 1.360", "O -0.309 -0.832 1.271", "H -3.425 0.243 0.336", "H -3.176 -2.107 0.795", "H -3.952 -1.377 -1.365", "H 3.117 -2.760 0.388", "H 4.321 -0.681 0.419", "H 3.455 -1.521 -1.658", "H -0.918 -3.037 -3.068", "H -1.233 -4.025 -0.884", "H 0.754 -4.510 -2.156", "H -0.331 1.595 -0.584", "H -0.681 -0.478 -3.560", "H -0.159 1.873 -3.626", "H -2.178 1.160 -2.528", "H 1.301 2.081 2.822", "H 3.182 1.960 1.530", "H -0.211 3.303 0.488", "H -1.671 3.097 -0.250", "H -1.291 2.207 1.095", "H 1.117 1.084 -1.437", "H -1.338 0.353 2.259", "H -0.861 1.490 3.181", "H 2.116 1.009 0.917", "H 0.452 -0.773 1.867", "H 1.158 1.780 4.342"], "intermediate 3": ["Si -0.956 -2.910 -0.438", "O -0.181 -1.462 -0.540", "Si 0.529 -0.505 0.626", "O 2.158 -0.726 0.912", "Si 2.962 -1.714 1.957", "O 0.039 -1.541 1.924", "Si -0.864 -1.372 3.270", "N 1.142 0.629 -0.954", "Si 2.486 -0.073 -1.904", "O -0.265 0.807 1.250", "N -2.985 0.533 -0.372", "O 0.155 3.324 0.304", "O -0.820 3.686 -2.215", "O -1.372 1.057 -2.472", "H -2.188 -2.825 0.384", "H -1.344 -3.276 -1.823", "H -0.076 -3.974 0.102", "H 4.409 -1.506 1.700", "H 2.681 -1.373 3.372", "H 2.639 -3.142 1.720", "H -0.909 -2.688 3.958", "H -2.261 -0.964 2.963", "H -0.288 -0.378 4.215", "H 1.417 1.560 -0.620", "H 2.369 0.428 -3.296", "H 3.760 0.392 -1.321", "H 2.393 -1.544 -1.909", "H -0.148 1.707 0.863", "H -2.332 0.629 0.411", "H -3.742 1.203 -0.223", "H -3.400 -0.399 -0.305", "H -2.039 0.820 -1.742", "H -0.208 3.521 -0.598", "H -0.227 3.994 0.890", "H -1.035 2.738 -2.416", "H -0.116 3.926 -2.836", "H -1.690 0.636 -3.284", "H 0.309 0.782 -1.551"], "saddle 4": ["Si -2.454 -2.720 -0.051", "O -1.059 -2.095 0.531", "Si -0.315 -0.617 0.796", "O -0.055 -0.728 2.411", "Si -0.148 -1.939 3.525", "O 1.024 -0.836 -0.150", "Si 1.686 -2.222 -0.778", "N 0.935 1.469 1.262", "Si 2.640 1.122 1.500", "O -1.482 0.380 0.270", "N -1.411 0.311 -2.927", "O 1.147 1.061 -2.354", "O 0.711 3.542 -1.394", "O -1.601 3.046 -0.057", "H -2.639 -2.377 -1.483", "H -3.625 -2.218 0.713", "H -2.384 -4.195 0.085", "H 0.720 -3.076 3.135", "H 0.319 -1.381 4.814", "H -1.544 -2.418 3.675", "H 1.880 -3.233 0.286", "H 2.997 -1.834 -1.346", "H 0.828 -2.777 -1.851", "H 0.461 1.822 2.096", "H 3.307 2.173 2.315", "H 2.807 -0.169 2.202", "H 3.286 1.079 0.170", "H -1.798 0.267 -1.980", "H -1.424 1.368 0.205", "H -1.532 -0.614 -3.343", "H 0.218 0.788 -2.644", "H -1.992 0.958 -3.465", "H 0.726 4.186 -2.118", "H 1.278 0.546 -1.537", "H 0.793 2.162 0.524", "H 0.910 2.659 -1.811", "H -2.382 3.190 -0.613", "H -0.828 3.321 -0.613"], "the products' complex": ["Si -2.969 -0.700 0.854", "O -1.575 0.015 0.318", "Si -0.966 0.455 -1.170", "O -1.198 -0.835 -2.152", "Si -0.717 -2.316 -2.665", "O -2.012 1.592 -1.739", "Si -2.587 3.098 -1.422", "N 1.125 -1.131 2.481", "Si 0.618 -2.421 1.434", "O 0.526 0.952 -1.084", "N 2.802 -0.374 -1.300", "O 3.364 0.277 1.429", "O -0.453 1.669 2.393", "O 1.669 2.403 0.751", "H -2.850 -0.853 2.321", "H -3.154 -2.023 0.214", "H -4.133 0.163 0.533", "H -1.109 -3.354 -1.682", "H -1.382 -2.592 -3.961", "H 0.755 -2.351 -2.849", "H -1.513 4.109 -1.589", "H -3.684 3.382 -2.376", "H -3.105 3.170 -0.033", "H 1.327 -1.403 3.445", "H -0.801 -2.840 1.595", "H 0.813 -2.016 0.026", "H 1.484 -3.588 1.734", "H 0.547 -0.285 2.500", "H 1.844 0.121 -1.302", "H 2.691 -1.367 -1.522", "H 3.191 -0.265 -0.338", "H 3.434 0.054 -1.982", "H 2.910 1.131 1.254", "H 2.648 -0.278 1.836", "H -0.898 1.141 1.704", "H 0.318 2.052 1.917", "H 1.833 3.301 0.428", "H 1.207 1.909 -0.001"]}, "run_times": ["search by a learned potential (OrbMol-v2) plus a model of solvation (38 atoms): 1,486 s on 32 vCPUs (AMD EPYC).", "convergence of saddles, with the descents to their ends, by B3LYP-D4 in C-PCM water, in PySCF, 6 runs (38 atoms): 1,277 to 3,038 s each on 16 vCPUs (AMD EPYC, Intel Xeon).", "relaxation of the lowest candidates by B3LYP-D4 in C-PCM water, in PySCF, 7 runs (38 atoms): 78 to 1,341 s each on 16 vCPUs (AMD EPYC, Intel Xeon).", "vibrations by B3LYP-D4 in C-PCM water, in PySCF, 18 runs (38 atoms): 802 to 1,834 s each on 32 vCPUs (AMD EPYC, Intel Xeon).", "def2-TZVPD single points in PySCF, in four functionals in SMD water, and in ωB97M-V also in C-PCM and a vacuum, 12 runs (38 atoms): 1,185 to 2,092 s each on 8 vCPUs (AMD EPYC, Intel Xeon).", "search by a learned potential (OrbMol-v2) plus a model of solvation, 3 runs (16 to 22 atoms): 213 to 442 s each on 16 vCPUs (AMD EPYC).", "relaxation of the lowest candidates by B3LYP-D4 in C-PCM water, in PySCF, 2 runs (18 to 22 atoms): 299 to 395 s each on 8 vCPUs (AMD EPYC).", "vibrations by B3LYP-D4 in C-PCM water, in PySCF, 2 runs (18 to 22 atoms): 315 to 541 s each on 16 vCPUs (AMD EPYC).", "relaxation of the lowest candidates by B3LYP-D4 in C-PCM water, in PySCF, 3 runs (3 to 16 atoms): 17 to 155 s each on 4 vCPUs (AMD EPYC).", "vibrations by B3LYP-D4 in C-PCM water, in PySCF, 3 runs (3 to 16 atoms): 7 to 267 s each on 4 vCPUs (AMD EPYC).", "search by a learned potential (OrbMol-v2) plus a model of solvation, 2 runs (3 to 7 atoms): 10 to 22 s each on 4 vCPUs (AMD EPYC).", "def2-TZVPD single points in PySCF, in four functionals in SMD water, and in ωB97M-V also in C-PCM and a vacuum, 5 runs (3 to 22 atoms): 18 to 565 s each on 4 vCPUs (AMD EPYC, Intel Xeon)."]}